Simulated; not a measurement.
{"formula": "MgSeO3", "space_group": "Pnma", "property": "point defect", "of": {"defect": "F on O's site", "site": ["O", "8d", 0.1825, 0.0787, 0.3619]}, "method": {"name": "HSE06 supercell at one k-point, with the atoms held where r²SCAN left them after a search in PBEsol, and corrected for its size", "program": "VASP 6.6.1, with our DFT code for the band gap and the permittivities, and pydefect 0.10.1 for the correction"}, "notes": ["Charges from +1 to −1 were calculated, in a supercell of 80 atoms whose images lie 10.0 Å apart. There, at one mean-value k-point, away from Γ, VASP relaxed twelve defect structures with PBEsol, and then, with r²SCAN, the best at each charge that the defect held. A relaxation stops, often at its first step in the second functional, once it is predicted to gain under 4 meV more in the first or 8 meV in the second, and that gain is counted. One that runs out of steps may have up to 50 meV left. The size correction (after Kumagai and Oba) uses a static permittivity of 7.2 to 10.6 by axis. Of two sites it is on the one that is lowest at a charge of +1, by 0.51 eV in PBEsol. Its other charges were started only there, and on another site its levels may differ.", "Only the nearest neighbours are listed, so longer bonds may be left out.", "The remaining notes are on the crystal's structure and ground state.", "A real form can lie above another if it is made at high pressure or temperature. DFT can also misrank two forms, as r²SCAN puts rutile above anatase, and hcp Co above bcc.", "The gap in r²SCAN is typically 20 to 30% too narrow, by our tests."], "caution": "Some of these results are doubtful; see the notes after them.", "structure": {"cell": {"a": 5.933, "b": 7.663, "c": 5.004}, "sites": [["Mg", "4a", 0, 0, 0], ["Se", "4c", 0.0224, 0.25, 0.4819], ["O", "4c", 0.0691, 0.25, 0.8208], ["O", "8d", 0.1825, 0.0787, 0.3619]], "relaxed_in": "r²SCAN", "starting_structure": "a calculated one from the Materials Project"}, "values": {"host_band_gap_eV": 5.61, "stable_charges": [1, 0, -1], "transition_levels": [{"charges": "+1/0", "above_valence_band_eV": 2.44, "below_conduction_band_eV": 3.18}, {"charges": "0/-1", "above_valence_band_eV": 3.66, "below_conduction_band_eV": 1.95}]}, "ground_state": {"method": "r²SCAN", "program": "our DFT code", "energy_above_hull_meV_per_atom": 37, "magnetic_order": "none"}, "notes_on_the_results": {"notes": ["VASP then ran HSE06 on three of the defect's structures and on the perfect cell, with the atoms held. Those are the states that were stable in r²SCAN or might become so, and the hybrid hasn't tested any other charge. The valence-band top is the perfect cell's highest level, moved by r²SCAN's step from its k-point to the true top, and the gap of 5.6 eV is HSE06's by our DFT code.", "As the Fermi level rises through the gap, the defect's charge goes from +1 to 0, then −1. (+1/0) lies 2.44 eV above the valence-band top and 3.18 eV below the conduction-band bottom. (0/−1) lies 3.66 eV above the valence-band top and 1.95 eV below the conduction-band bottom.", "Counting from the valence-band top, the study from r²SCAN's energies, in the same gap, has (+1/0) at 2.41 eV; (0/−1) at 3.65 eV.", "At a charge of +1, it has 2 Mg at 2.04 to 2.06 Å and 1 Se at 2.47 Å, where O had 1 Se at 1.73 Å and 2 Mg at 2.09 to 2.19 Å. At a charge of 0, with one unpaired electron and 64% of the atoms' spin on one Se, it has 2 Mg at 1.96 to 2.03 Å, where O had 1 Se at 1.73 Å and 2 Mg at 2.09 to 2.19 Å (of which 1 Se is now 2.50 Å away), and lies 0.4 Å off the site. At a charge of −1, it has 2 Mg at 1.90 to 1.98 Å, where O had 1 Se at 1.73 Å and 2 Mg at 2.09 to 2.19 Å (of which 1 Se is now 2.72 Å away), and lies 0.6 Å off the site.", "HSE06 often makes so wide a gap too narrow, by a few tenths of an eV or, in the widest, by over 2 eV, so levels may lie further from one edge or both than is given, and one just inside the true gap may be missed.", "The remaining notes are on the crystal's structure and ground state.", "The crystal lies 37 meV per atom above another structure of this formula, one built by analogy with a form of NiSeO₃, in space group C2/c."], "on_the_method": {"known_error": "Twenty donors' levels were 0.13 eV from measured ones on average, but the eight deeper than 0.1 eV were 0.3 off and the worst 1.2."}}, "run_times": {"this_property": ["Our DFT code, r²SCAN single point (20 atoms, 54 k-points): 10 s on 4 vCPUs (AMD EPYC).", "Our DFT code, HSE06 single point with band energies (20 atoms, 24 k-points, bands at 2 k-points): 53 s on 16 vCPUs (AMD EPYC).", "Our DFT code, r²SCAN single point with band energies (20 atoms, 96 k-points, bands at 4 k-points): 14 s on 4 vCPUs (AMD EPYC).", "Our DFT code, r²SCAN DFPT Γ-point phonons, permittivity and Born charges with their ground state (20 atoms, 54 k-points, further k-points of its own for the field's response): 34 s on 16 vCPUs (AMD EPYC).", "pydefect, finite-size charge corrections, 13 runs: 2 to 3 s each on 4 vCPUs, summing to 27 s.", "Its runs, timed or not, include those on the perfect crystal, and the semilocal search for the defect's structures."]}}